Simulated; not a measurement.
{"formula": "MgMn2O4", "space_group": "I4_1/amd", "property": "surface energy and band edges", "of": {"face": "(1 0 3)", "terminations": ["3 O (out of 4 O), with Mg at 0.31 Å beneath it as cut", "O (out of 4 O), with Mn at 0.65 Å beneath it as cut"]}, "method": {"name": "r²SCAN+U (U = 1.7 eV on Mn) on a slab", "program": "dft"}, "notes": ["The cut shares one plane's atoms unevenly between the two sides, and a face that ends in a whole plane can have very different values.", "The cut breaks 14.3 Mn–O (1.93 to 2.30 Å) and 5.4 Mg–O (1.98 Å) bonds per nm², for the two new faces together.", "The slab's two sides differ, so its energy and stress are their means, and any pair of numbers is in the order of the terminations.", "The slab is bare and stoichiometric. A learned potential (PET-OMat) chose its cut and starting positions, from which r²SCAN+U relaxed it, with its middle held.", "The remaining notes are on the crystal's structure and ground state.", "In our tests on oxides, the gap in r²SCAN with a U missed measured ones by 0.5 eV on average, and was about as often too wide as too narrow.", "r²SCAN+U can choose the wrong magnetic order, or give one to a crystal that really has none."], "caution": "Some of these results are doubtful; see the notes after them.", "structure": {"origin_choice": 2, "cell": {"a": 5.727, "c": 9.332}, "sites": [["Mg", "4a", 0, 0.75, 0.125], ["Mn", "8d", 0, 0, 0.5], ["O", "16h", 0, 0.0243, 0.2538]], "relaxed_in": "r²SCAN+U (U = 1.7 eV on Mn)", "starting_structure": "a measured one from the Crystallography Open Database", "slab": {"atoms": 84, "thickness_A": 16.4, "surface_cell": {"a": 5.73, "b": 10.17, "gamma": 106.0}}}, "values": {"mean_surface_energy_J_per_m2": null, "ionisation_energy_eV": null, "electron_affinity_eV": null}, "ground_state": {"method": "r²SCAN+U", "program": "dft", "energy_above_hull_meV_per_atom": 0, "magnetic_order": "antiferromagnetic"}, "notes_on_the_results": {"notes": ["The slab, or the cell that it's set against, may not have kept the crystal's state of spins and orbitals, since the slab has under a quarter of that cell's gap. So its figures are unreliable, and none is given as a value.", "In the slab's middle, the orbitals that have a U started from the crystal's own filling. Near its faces they went on from a thinner slab's, which had started from that too. The free atoms were slightly shaken. Some or all of the outer Mn ions ended in another filling than the crystal's. The outer ions' other fillings weren't searched, and one may lie lower.", "The remaining notes are on the crystal's structure and ground state.", "In its magnetic order, a distortion strains the crystal by up to 0.3%, which is averaged out in the structure that is given."], "on_the_method": {"known_error": "None applies, since it gives no value."}}, "run_times": {"this_property": ["The learned potential PET-OMat, first guess at the structure, which DFT may not use (14 atoms): 7 s on 4 vCPUs (Intel Xeon).", "The learned potential PET-OMat, screening and relaxations of candidate slabs, 3 runs (at most 96 atoms): from 77 s (1 face) to 5.8 min (13 faces) on 16 vCPUs, summing to 11 min.", "r²SCAN+U relaxation in a fixed cell, 14 runs (spin-polarised): from 17 s (14 atoms, 72 k-points, 5 steps) to 10 min (84 atoms, 28 k-points, cell with vacuum, 6 steps) on 16 vCPUs (AMD EPYC), summing to 48 min.", "r²SCAN+U single point, 23 runs (spin-polarised): from 15 s (28 atoms, 54 k-points) to 13 min (70 atoms, 81 k-points, cell with vacuum) on 16 vCPUs (AMD EPYC), summing to 72 min.", "r²SCAN+U single point, 2 runs (14 atoms, spin-polarised): 20 s (72 k-points) and 24 s (96 k-points) on 4 vCPUs (AMD EPYC).", "r²SCAN+U single point, 3 runs (spin-polarised, cell with vacuum): from 6.6 min (84 atoms, 60 k-points) to 66 min (140 atoms, 45 k-points) on 32 vCPUs (AMD EPYC), summing to 79 min.", "r²SCAN+U single point with band energies, 3 runs (spin-polarised, cell with vacuum): from 10 min (140 atoms, 9 k-points, bands at 20 k-points) to 13 min (84 atoms, 60 k-points, bands at 22 k-points) on 16 vCPUs (AMD EPYC), summing to 35 min.", "r²SCAN+U single point with band energies (14 atoms, 4×4×4 k-mesh, bands at 1 k-point, spin-polarised): 13 s on 4 vCPUs (AMD EPYC).", "HSE06 single point with band energies (14 atoms, 4×4×4 k-mesh, bands at 4 k-points, spin-polarised): 1.9 min on 16 vCPUs (Intel Xeon).", "HSE06 single point, 2 runs (84 atoms, spin-polarised, cell with vacuum): 69 min (4 k-points) and 1.7 h (6 k-points) on 32 vCPUs (AMD EPYC).", "HSE06 single point, unfinished (56 atoms, 8 k-points, spin-polarised, cell with vacuum): 10 h on 16 vCPUs (AMD EPYC).", "Together these used 338 vCPU-hours.", "These runs were for 6 cuts of its faces together."]}}